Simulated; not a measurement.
{"series": "A molecule breaks one of a surface atom's bonds (the proton's relay: none; the surface: amorphous Si₃N₄ with 4.3 NH₂ and 4.3 NH per nm²; the site: 2; the bond: to *N (a back bond); the atom's end groups: F₃; the atom's bonds to the solid: 1; the earlier steps: 2 × HF)", "what_changes": "the etchant", "about": "These values are gathered from the members' own records, and the series may have further members that aren't given here. A pair of members is compared in the methods that have both. The methods disagree on it if two put it in opposite orders, each by more than any stated margin, and it's otherwise too close to tell if one is within that margin. Signs are counted likewise. A percentage is null where the mean size is within the margin. Agreement between methods doesn't show that they're right.", "quantities": [{"quantity": "the barrier from the lowest earlier minimum on the surface to the saddle, in eV", "methods_and_checks": ["Plane-wave PAW DFT on slabs in VASP 6.6.1, with no zero-point terms. A learned potential proposed the structures, r²SCAN+rVV10 converged them, and any other method is a single point on those. Where 17 saddles from the same search were set against experiments, mostly for small molecules on silicon and metals, r²SCAN+rVV10's energy from the gas was off by 0.38 eV on average (70% of their mean size), and too low in 16. Against seven measured activation energies of eliminations from silanes, halodisilanes and germanes in the gas, r²SCAN+rVV10 with zero-point terms was off by 0.18 eV on average (8%), and missed our mark on the changes between like reactions (0.28 eV off, or about 100% of their mean size). On those molecules ωB97M-V (7%) and CCSD(T) (5%) met our marks. The highest step of one atom's removal didn't predict the measured activation energies of eight whole etches of Si and SiO₂, and missed our mark. Three of those, all by halogens or their atoms, had a stage for which no path to a stable product was found, and the other five were off by 0.8 eV on average (about 80%). These checks, and any counts of repeated searches, are from calculations in our DFT code, another code. The quickest 26 of 28 steps that were searched afresh in both codes had the same sort of outcome, though in one a search found only a part of the path. Their r²SCAN+rVV10 barriers and other energies differed by a mean 0.018 eV (under 2%), and by at most 0.05 eV but for two reaction energies (0.13 and 0.28 eV), whose searches probably found different products. The other 2 weren't compared. RPBE has no dispersion term, so can put a state that dispersion binds, as it does a large adsorbed molecule, far too high. The methods' agreement is therefore also counted without it."], "members": [{"member": "HCl", "note": "Its own record lists a doubt. In its adsorbed complex a proton is shared or has passed to a base.", "r²SCAN+rVV10": 3.23, "HSE06-D3(BJ)": 3.3, "rev-vdW-DF2": 3.1, "RPBE": 3.22}, {"member": "HF", "note": "Its own record lists a doubt.", "r²SCAN+rVV10": 1.66, "HSE06-D3(BJ)": 1.73, "rev-vdW-DF2": 1.72, "RPBE": 1.89}, {"member": "H₂O", "note": "No path was found."}], "agreement": {"margin": 0.03, "all methods but RPBE": {"on_each_member's_sign": {"agree": 2, "disagree": 0}, "on_each_pair's_order": {"agree": 1, "disagree": 0}}, "all methods": {"on_each_member's_sign": {"agree": 2, "disagree": 0}, "on_each_pair's_order": {"agree": 1, "disagree": 0}}, "HSE06-D3(BJ) against r²SCAN+rVV10": {"on_each_member's_sign": {"agree": 2, "disagree": 0}, "on_each_pair's_order": {"agree": 1, "disagree": 0}, "mean_difference": 0.07, "mean_absolute_difference_as_percent_of_the_mean_size": 2.9, "mean_absolute_difference_in_changes_between_members_as_percent_of_their_mean_size": 0.0}, "rev-vdW-DF2 against r²SCAN+rVV10": {"on_each_member's_sign": {"agree": 2, "disagree": 0}, "on_each_pair's_order": {"agree": 1, "disagree": 0}, "mean_difference": -0.035, "mean_absolute_difference_as_percent_of_the_mean_size": 3.9, "mean_absolute_difference_in_changes_between_members_as_percent_of_their_mean_size": 12.1}, "RPBE against r²SCAN+rVV10": {"on_each_member's_sign": {"agree": 2, "disagree": 0}, "on_each_pair's_order": {"agree": 1, "disagree": 0}, "mean_difference": 0.11, "mean_absolute_difference_as_percent_of_the_mean_size": 4.9, "mean_absolute_difference_in_changes_between_members_as_percent_of_their_mean_size": 15.3}}}, {"quantity": "the largest rise on the whole way from the reactants to the products, any desorption included, in eV", "methods_and_checks": ["Plane-wave PAW DFT on slabs in VASP 6.6.1, with no zero-point terms. A learned potential proposed the structures, r²SCAN+rVV10 converged them, and any other method is a single point on those. Where 17 saddles from the same search were set against experiments, mostly for small molecules on silicon and metals, r²SCAN+rVV10's energy from the gas was off by 0.38 eV on average (70% of their mean size), and too low in 16. Against seven measured activation energies of eliminations from silanes, halodisilanes and germanes in the gas, r²SCAN+rVV10 with zero-point terms was off by 0.18 eV on average (8%), and missed our mark on the changes between like reactions (0.28 eV off, or about 100% of their mean size). On those molecules ωB97M-V (7%) and CCSD(T) (5%) met our marks. The highest step of one atom's removal didn't predict the measured activation energies of eight whole etches of Si and SiO₂, and missed our mark. Three of those, all by halogens or their atoms, had a stage for which no path to a stable product was found, and the other five were off by 0.8 eV on average (about 80%). These checks, and any counts of repeated searches, are from calculations in our DFT code, another code. The quickest 26 of 28 steps that were searched afresh in both codes had the same sort of outcome, though in one a search found only a part of the path. Their r²SCAN+rVV10 barriers and other energies differed by a mean 0.018 eV (under 2%), and by at most 0.05 eV but for two reaction energies (0.13 and 0.28 eV), whose searches probably found different products. The other 2 weren't compared. RPBE has no dispersion term, so can put a state that dispersion binds, as it does a large adsorbed molecule, far too high. The methods' agreement is therefore also counted without it."], "members": [{"member": "HCl", "note": "Its own record lists a doubt. In its adsorbed complex a proton is shared or has passed to a base.", "r²SCAN+rVV10": 3.23, "HSE06-D3(BJ)": 3.3, "rev-vdW-DF2": 3.1, "RPBE": 3.22}, {"member": "HF", "note": "Its own record lists a doubt.", "r²SCAN+rVV10": 1.66, "HSE06-D3(BJ)": 1.73, "rev-vdW-DF2": 1.72, "RPBE": 1.89}, {"member": "H₂O", "note": "No path was found."}], "agreement": {"margin": 0.03, "all methods but RPBE": {"on_each_member's_sign": {"agree": 2, "disagree": 0}, "on_each_pair's_order": {"agree": 1, "disagree": 0}}, "all methods": {"on_each_member's_sign": {"agree": 2, "disagree": 0}, "on_each_pair's_order": {"agree": 1, "disagree": 0}}, "HSE06-D3(BJ) against r²SCAN+rVV10": {"on_each_member's_sign": {"agree": 2, "disagree": 0}, "on_each_pair's_order": {"agree": 1, "disagree": 0}, "mean_difference": 0.07, "mean_absolute_difference_as_percent_of_the_mean_size": 2.9, "mean_absolute_difference_in_changes_between_members_as_percent_of_their_mean_size": 0.0}, "rev-vdW-DF2 against r²SCAN+rVV10": {"on_each_member's_sign": {"agree": 2, "disagree": 0}, "on_each_pair's_order": {"agree": 1, "disagree": 0}, "mean_difference": -0.035, "mean_absolute_difference_as_percent_of_the_mean_size": 3.9, "mean_absolute_difference_in_changes_between_members_as_percent_of_their_mean_size": 12.1}, "RPBE against r²SCAN+rVV10": {"on_each_member's_sign": {"agree": 2, "disagree": 0}, "on_each_pair's_order": {"agree": 1, "disagree": 0}, "mean_difference": 0.11, "mean_absolute_difference_as_percent_of_the_mean_size": 4.9, "mean_absolute_difference_in_changes_between_members_as_percent_of_their_mean_size": 15.3}}}, {"quantity": "the saddle's energy from the gas, in eV", "methods_and_checks": ["Plane-wave PAW DFT on slabs in VASP 6.6.1, with no zero-point terms. A learned potential proposed the structures, r²SCAN+rVV10 converged them, and any other method is a single point on those. Where 17 saddles from the same search were set against experiments, mostly for small molecules on silicon and metals, r²SCAN+rVV10's energy from the gas was off by 0.38 eV on average (70% of their mean size), and too low in 16. Against seven measured activation energies of eliminations from silanes, halodisilanes and germanes in the gas, r²SCAN+rVV10 with zero-point terms was off by 0.18 eV on average (8%), and missed our mark on the changes between like reactions (0.28 eV off, or about 100% of their mean size). On those molecules ωB97M-V (7%) and CCSD(T) (5%) met our marks. The highest step of one atom's removal didn't predict the measured activation energies of eight whole etches of Si and SiO₂, and missed our mark. Three of those, all by halogens or their atoms, had a stage for which no path to a stable product was found, and the other five were off by 0.8 eV on average (about 80%). These checks, and any counts of repeated searches, are from calculations in our DFT code, another code. The quickest 26 of 28 steps that were searched afresh in both codes had the same sort of outcome, though in one a search found only a part of the path. Their r²SCAN+rVV10 barriers and other energies differed by a mean 0.018 eV (under 2%), and by at most 0.05 eV but for two reaction energies (0.13 and 0.28 eV), whose searches probably found different products. The other 2 weren't compared. RPBE has no dispersion term, so can put a state that dispersion binds, as it does a large adsorbed molecule, far too high. The methods' agreement is therefore also counted without it."], "members": [{"member": "HCl", "note": "Its own record lists a doubt. In its adsorbed complex a proton is shared or has passed to a base.", "r²SCAN+rVV10": 2.13, "HSE06-D3(BJ)": 2.19, "rev-vdW-DF2": 2.07, "RPBE": 2.74}, {"member": "HF", "note": "Its own record lists a doubt.", "r²SCAN+rVV10": 0.82, "HSE06-D3(BJ)": 0.96, "rev-vdW-DF2": 0.92, "RPBE": 1.43}, {"member": "H₂O", "note": "No path was found."}], "agreement": {"margin": 0.03, "all methods but RPBE": {"on_each_member's_sign": {"agree": 2, "disagree": 0}, "on_each_pair's_order": {"agree": 1, "disagree": 0}}, "all methods": {"on_each_member's_sign": {"agree": 2, "disagree": 0}, "on_each_pair's_order": {"agree": 1, "disagree": 0}}, "HSE06-D3(BJ) against r²SCAN+rVV10": {"on_each_member's_sign": {"agree": 2, "disagree": 0}, "on_each_pair's_order": {"agree": 1, "disagree": 0}, "mean_difference": 0.1, "mean_absolute_difference_as_percent_of_the_mean_size": 6.8, "mean_absolute_difference_in_changes_between_members_as_percent_of_their_mean_size": 6.1}, "rev-vdW-DF2 against r²SCAN+rVV10": {"on_each_member's_sign": {"agree": 2, "disagree": 0}, "on_each_pair's_order": {"agree": 1, "disagree": 0}, "mean_difference": 0.02, "mean_absolute_difference_as_percent_of_the_mean_size": 5.4, "mean_absolute_difference_in_changes_between_members_as_percent_of_their_mean_size": 12.2}, "RPBE against r²SCAN+rVV10": {"on_each_member's_sign": {"agree": 2, "disagree": 0}, "on_each_pair's_order": {"agree": 1, "disagree": 0}, "mean_difference": 0.61, "mean_absolute_difference_as_percent_of_the_mean_size": 41.4, "mean_absolute_difference_in_changes_between_members_as_percent_of_their_mean_size": 0.0}}}, {"quantity": "the adsorption energy, in eV", "methods_and_checks": ["Plane-wave PAW DFT on slabs in VASP 6.6.1, with no zero-point terms. A learned potential proposed the structures, r²SCAN+rVV10 converged them, and any other method is a single point on those. Where 17 saddles from the same search were set against experiments, mostly for small molecules on silicon and metals, r²SCAN+rVV10's energy from the gas was off by 0.38 eV on average (70% of their mean size), and too low in 16. Against seven measured activation energies of eliminations from silanes, halodisilanes and germanes in the gas, r²SCAN+rVV10 with zero-point terms was off by 0.18 eV on average (8%), and missed our mark on the changes between like reactions (0.28 eV off, or about 100% of their mean size). On those molecules ωB97M-V (7%) and CCSD(T) (5%) met our marks. The highest step of one atom's removal didn't predict the measured activation energies of eight whole etches of Si and SiO₂, and missed our mark. Three of those, all by halogens or their atoms, had a stage for which no path to a stable product was found, and the other five were off by 0.8 eV on average (about 80%). These checks, and any counts of repeated searches, are from calculations in our DFT code, another code. The quickest 26 of 28 steps that were searched afresh in both codes had the same sort of outcome, though in one a search found only a part of the path. Their r²SCAN+rVV10 barriers and other energies differed by a mean 0.018 eV (under 2%), and by at most 0.05 eV but for two reaction energies (0.13 and 0.28 eV), whose searches probably found different products. The other 2 weren't compared. RPBE has no dispersion term, so can put a state that dispersion binds, as it does a large adsorbed molecule, far too high. The methods' agreement is therefore also counted without it."], "members": [{"member": "HCl", "note": "Its own record lists a doubt. In its adsorbed complex a proton is shared or has passed to a base.", "r²SCAN+rVV10": -1.1, "HSE06-D3(BJ)": -1.11, "rev-vdW-DF2": -1.03, "RPBE": -0.48}, {"member": "HF", "note": "Its own record lists a doubt.", "r²SCAN+rVV10": -0.84, "HSE06-D3(BJ)": -0.76, "rev-vdW-DF2": -0.8, "RPBE": -0.46}, {"member": "H₂O", "note": "Its own record lists a doubt.", "r²SCAN+rVV10": -0.66, "HSE06-D3(BJ)": -0.62, "rev-vdW-DF2": -0.63, "RPBE": -0.23}], "agreement": {"margin": 0.03, "all methods but RPBE": {"on_each_member's_sign": {"agree": 3, "disagree": 0}, "on_each_pair's_order": {"agree": 3, "disagree": 0}}, "all methods": {"on_each_member's_sign": {"agree": 3, "disagree": 0}, "on_each_pair's_order": {"agree": 2, "disagree": 0, "too_close_to_tell": 1}}, "HSE06-D3(BJ) against r²SCAN+rVV10": {"on_each_member's_sign": {"agree": 3, "disagree": 0}, "on_each_pair's_order": {"agree": 3, "disagree": 0}, "mean_difference": 0.0367, "mean_absolute_difference_as_percent_of_the_mean_size": 5.0, "mean_absolute_difference_in_changes_between_members_as_percent_of_their_mean_size": 20.5}, "rev-vdW-DF2 against r²SCAN+rVV10": {"on_each_member's_sign": {"agree": 3, "disagree": 0}, "on_each_pair's_order": {"agree": 3, "disagree": 0}, "mean_difference": 0.0467, "mean_absolute_difference_as_percent_of_the_mean_size": 5.4, "mean_absolute_difference_in_changes_between_members_as_percent_of_their_mean_size": 9.1}, "RPBE against r²SCAN+rVV10": {"on_each_member's_sign": {"agree": 3, "disagree": 0}, "on_each_pair's_order": {"agree": 2, "disagree": 0, "too_close_to_tell": 1}, "mean_difference": 0.477, "mean_absolute_difference_as_percent_of_the_mean_size": 55.0, "mean_absolute_difference_in_changes_between_members_as_percent_of_their_mean_size": 54.5}}}, {"quantity": "the reaction energy, in eV", "methods_and_checks": ["Plane-wave PAW DFT on slabs in VASP 6.6.1, with no zero-point terms. A learned potential proposed the structures, r²SCAN+rVV10 converged them, and any other method is a single point on those. Where 17 saddles from the same search were set against experiments, mostly for small molecules on silicon and metals, r²SCAN+rVV10's energy from the gas was off by 0.38 eV on average (70% of their mean size), and too low in 16. Against seven measured activation energies of eliminations from silanes, halodisilanes and germanes in the gas, r²SCAN+rVV10 with zero-point terms was off by 0.18 eV on average (8%), and missed our mark on the changes between like reactions (0.28 eV off, or about 100% of their mean size). On those molecules ωB97M-V (7%) and CCSD(T) (5%) met our marks. The highest step of one atom's removal didn't predict the measured activation energies of eight whole etches of Si and SiO₂, and missed our mark. Three of those, all by halogens or their atoms, had a stage for which no path to a stable product was found, and the other five were off by 0.8 eV on average (about 80%). These checks, and any counts of repeated searches, are from calculations in our DFT code, another code. The quickest 26 of 28 steps that were searched afresh in both codes had the same sort of outcome, though in one a search found only a part of the path. Their r²SCAN+rVV10 barriers and other energies differed by a mean 0.018 eV (under 2%), and by at most 0.05 eV but for two reaction energies (0.13 and 0.28 eV), whose searches probably found different products. The other 2 weren't compared. RPBE has no dispersion term, so can put a state that dispersion binds, as it does a large adsorbed molecule, far too high. The methods' agreement is therefore also counted without it."], "members": [{"member": "HCl", "note": "Its own record lists a doubt. In its adsorbed complex a proton is shared or has passed to a base. It's to the lowest product found. The path's own is +0.17 eV in r²SCAN+rVV10.", "r²SCAN+rVV10": -0.22, "HSE06-D3(BJ)": -0.19, "rev-vdW-DF2": -0.31, "RPBE": -0.92}, {"member": "HF", "note": "Its own record lists a doubt.", "r²SCAN+rVV10": -0.77, "HSE06-D3(BJ)": -0.66, "rev-vdW-DF2": -0.8, "RPBE": -1.4}, {"member": "H₂O", "note": "Its own record lists a doubt.", "r²SCAN+rVV10": -0.43, "HSE06-D3(BJ)": -0.35, "rev-vdW-DF2": -0.48, "RPBE": -1.04}], "agreement": {"margin": 0.03, "all methods but RPBE": {"on_each_member's_sign": {"agree": 3, "disagree": 0}, "on_each_pair's_order": {"agree": 3, "disagree": 0}}, "all methods": {"on_each_member's_sign": {"agree": 3, "disagree": 0}, "on_each_pair's_order": {"agree": 3, "disagree": 0}}, "HSE06-D3(BJ) against r²SCAN+rVV10": {"on_each_member's_sign": {"agree": 3, "disagree": 0}, "on_each_pair's_order": {"agree": 3, "disagree": 0}, "mean_difference": 0.0733, "mean_absolute_difference_as_percent_of_the_mean_size": 15.5, "mean_absolute_difference_in_changes_between_members_as_percent_of_their_mean_size": 14.5}, "rev-vdW-DF2 against r²SCAN+rVV10": {"on_each_member's_sign": {"agree": 3, "disagree": 0}, "on_each_pair's_order": {"agree": 3, "disagree": 0}, "mean_difference": -0.0567, "mean_absolute_difference_as_percent_of_the_mean_size": 12.0, "mean_absolute_difference_in_changes_between_members_as_percent_of_their_mean_size": 10.9}, "RPBE against r²SCAN+rVV10": {"on_each_member's_sign": {"agree": 3, "disagree": 0}, "on_each_pair's_order": {"agree": 3, "disagree": 0}, "mean_difference": -0.647, "mean_absolute_difference_as_percent_of_the_mean_size": 136.6, "mean_absolute_difference_in_changes_between_members_as_percent_of_their_mean_size": 16.4}}}]}